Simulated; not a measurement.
{"formula": "PN2H", "space_group": "P2/c", "property": "effective masses", "method": {"name": "r²SCAN without spin–orbit coupling or phonons, as the bare bands' conductivity masses, averaged over each edge's carriers at 300 K", "program": "The DFT code and BoltzTraP2 26.3.1", "known_error": "We have no test on bands as narrow as its holes', whose masses depend strongly on the functional, and whose real carriers often hop as small polarons, while in our tests the electrons' masses of 12 semiconductors were 8% off HSE06's."}, "notes": ["A carrier's mass is the harmonic mean over directions.", "The distance to the next band is the least at one k-point, among the states within 0.1 eV of the edge.", "Coordinates of k are in the reciprocal axes of the conventional cell.", "The remaining notes are on the crystal's structure and ground state.", "A real form can lie above another if it is made at high pressure or temperature. DFT can also misrank two forms, as r²SCAN puts rutile above anatase, and hcp Co above bcc.", "The gap in r²SCAN is typically 20 to 30% too narrow, by our tests."], "structure": {"cell": {"a": 7.924, "b": 4.845, "c": 8.207, "beta": 108.64}, "sites": [["P", "4g", 0.182, 0.1884, 0.3824], ["P", "4g", 0.3177, 0.2934, 0.7679], ["N", "2e", 0, 0.2797, 0.25], ["N", "2f", 0.5, 0.8022, 0.25], ["N", "4g", 0.1654, 0.2832, 0.5726], ["N", "4g", 0.245, 0.1246, 0.8976], ["N", "4g", 0.3382, 0.3805, 0.3401], ["H", "4g", 0.0374, 0.3053, 0.5716], ["H", "4g", 0.46, 0.2909, 0.3677]], "relaxed_in": "r²SCAN", "starting_structure": "a calculated one from the Materials Project"}, "values": {"electron_mass_mₑ": 1.3, "electron_masses_by_direction_mₑ": {"at 11° from the normal to the bc plane": 0.72, "along b": 1.2, "at 11° from c": 5.8}, "electron_density_of_states_mass_mₑ": 1.9, "effective_density_of_conduction_states_at_300_K_per_cm3": 6.6e+19, "conduction_bottom_at": "zone-boundary point k = (0.5, 0, 0)", "distance_to_the_next_conduction_band_eV": 0.28, "hole_mass_mₑ": 3.7, "hole_masses_by_direction_mₑ": {"at 2° from c": 1.4, "at 2° from the normal to the bc plane": 16, "along b": 21}, "hole_density_of_states_mass_mₑ": 8.2, "effective_density_of_valence_states_at_300_K_per_cm3": 5.9e+20, "valence_top_at": "zone-boundary point k = (0.5, 0, 0)", "distance_to_the_next_valence_band_eV": 0.28}, "ground_state": {"method": "r²SCAN", "program": "dft", "energy_above_hull_meV_per_atom": 9, "magnetic_order": "none"}, "notes_on_the_results": {"notes": ["The remaining notes are on the crystal's structure and ground state.", "The crystal lies 9 meV per atom above another structure of this formula, one from the Materials Project in space group P2_12_12_1."]}, "run_times": {"this_property": ["r²SCAN single point with band energies, 5 runs (32 atoms, 32 k-points): from 10 s (bands at 56 k-points) to 29 s (bands at 320 k-points) on 16 vCPUs (AMD EPYC), summing to 95 s.", "BoltzTraP2, band interpolation and Boltzmann transport (32 atoms, 6 bands, 569 irreducible k-points): 6 s on 4 vCPUs (Intel Xeon).", "Together these used 26 vCPU-minutes."]}}